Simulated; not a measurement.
{"formula": "Ge", "space_group": "Fd-3m", "property": "a dopant's or impurity's charge states, levels and formation energy", "of": {"defect": "Bi on Ge's site"}, "series": ["Guests on Ge's site in Ge (Fd-3m)", "Bi on Ge's site in different crystals"], "results": {"r²SCAN": {"method": {"name": "r²SCAN supercell at one k-point, searched from several starting structures in PBEsol, corrected for its size, and set against HSE06's band edges, with the energies of the states that are stable or nearly so from a larger supercell of 128 atoms at four k-points", "program": "VASP 6.6.1 for the supercells and the alignment of the band edges, and our DFT code for the host's permittivities, gap in HSE06 and competing phases, with our own scripts for the search, the relaxations and the size correction", "known_error": "As it's run here, 16 levels of single donors were 0.12 eV from measured ones on average, or 39% of their mean depth. It gave no value for 4 more, which may be the harder ones. For impurities of all sorts it missed our pass mark in Ge, since it lacked over a fifth of the levels and it often mistook the change from one guest to another: 29 levels were 24% of the gap off on average, and mostly too high. The tests of the method as it's run here weren't blind: the calculation, and our rules for which values count, were refined after results on those cases had been seen, though nothing was fitted to them. With earlier builds and no larger supercell, a blind test missed our pass mark on 20 donors, whose depths were 0.15 eV from measured ones on average (75% of the mean depth). Formation energies were checked only for 8 interstitial 3d metals in Si, and were 0.43 eV (16%) from measured ones on average, and mostly too low.", "formation_energies": "They are VASP's, all lowered by 0.04 eV, which is our DFT code's difference from it on single points at a charge of +1, each with its own elements. That is because VASP's PAW files here are lighter."}, "values": {"host_band_gap_in_HSE06_eV": 0.76, "stable_charges": [1, 0], "transition_levels": [{"charges": "+1/0", "rests_on": "a hydrogen-like model with r²SCAN's band mass", "above_valence_band_eV": 0.76, "below_conduction_band_eV": 0.0, "kind": "shallow donor"}], "formation_energy_with_fermi_level_at_valence_band_top_eV": {"+1": 0.89, "0": 1.65, "-1": 2.82}, "formation_energy_with_fermi_level_in_mid_gap_eV": 1.27, "growth_for_these_energies": {"favours_the_defect": "most", "chemical_potentials_from_elements_at_0_K_eV": {"Bi": 0.0, "Ge": 0.0}, "in_equilibrium_with": ["elemental Bi"]}}, "bader_charges": {"method": "Bader's partition of r²SCAN's density in our DFT code, on VASP's structures and spins, in units of e. They are usually much smaller than formal charges.", "by_the_cell's_charge": {"+1": {"guest": 0.06, "atom_that_it_replaces": 0.0, "nearest_neighbours": [{"element": "Ge", "count": 4, "mean_charge": -0.01, "in_the_perfect_crystal": 0.0}]}}}, "second_code": {"method": "Our DFT code repeated the stable states in r²SCAN as single points on VASP's structures and spins, with its own PAW files and its own energies of the elements. It then searched each for a lower electronic state, with the spin free and the atoms held. The structures, the band edges, any change in a larger supercell and any hydrogen-like estimate are taken from the first calculation, so those aren't checked.", "formation_energy_from_the_elements_in_mid_gap": {"VASP_eV": 1.31, "dft_eV": 1.27, "difference_as_percent": -3.1}, "search_by_charge": {"+1": "It found no state more than 0.05 eV lower."}}}, "HSE06": {"method": {"name": "HSE06 supercell at one k-point, with the atoms relaxed from where r²SCAN left them after a search in PBEsol, and corrected for its size, with r²SCAN's changes of energy in a larger supercell of 128 atoms at four k-points", "program": "Our DFT code, after the semilocal runs in VASP 6.6.1, with our own scripts for the search, the relaxations and the size correction", "known_error": "As it's run here, 19 levels of single donors were 0.10 eV from measured ones on average, or 32% of their mean depth. It gave no value for 1 more, which may be the harder ones. For impurities of all sorts it missed our pass mark in Ge, since it lacked over a fifth of the levels and it often mistook the change from one guest to another: 30 levels were 24% of the gap off on average, and mostly too high. The tests of the method as it's run here weren't blind: the calculation, and our rules for which values count, were refined after results on those cases had been seen, though nothing was fitted to them. With an earlier build of VASP, no larger supercell and the atoms held, a blind test missed our pass mark on 20 donors, whose depths were 0.13 eV from measured ones on average (59% of the mean depth)."}, "values": {"host_band_gap_eV": 0.76, "stable_charges": [1, 0], "transition_levels": [{"charges": "+1/0", "rests_on": "a hydrogen-like model with r²SCAN's band mass", "above_valence_band_eV": 0.76, "below_conduction_band_eV": 0.0, "kind": "shallow donor"}]}}, "DD-RSH-CAM": {"method": {"name": "DD-RSH-CAM supercell at one k-point, with the atoms relaxed from where r²SCAN left them after a search in PBEsol, and corrected for its size, with r²SCAN's changes of energy in a larger supercell of 128 atoms at four k-points", "program": "Our DFT code, after the semilocal runs in VASP 6.6.1, with our own scripts for the search, the relaxations and the size correction", "known_error": "As it's run here, 20 levels of single donors were 0.15 eV from measured ones on average, or 50% of their mean depth, and mostly too deep. For impurities of all sorts it missed our pass mark in Ge, since it lacked over a fifth of the levels and it often mistook the change from one guest to another: 30 levels were 23% of the gap off on average, and mostly too high. The tests of the method as it's run here weren't blind: the calculation, and our rules for which values count, were refined after results on those cases had been seen, though nothing was fitted to them. With an earlier build of VASP, no larger supercell and the atoms held, a blind test missed our pass mark on 17 donors, whose depths were 0.19 eV from measured ones on average (79% of the mean depth)."}, "values": {"host_band_gap_eV": 0.71, "stable_charges": [1, 0], "transition_levels": [{"charges": "+1/0", "rests_on": "a hydrogen-like model with r²SCAN's band mass", "above_valence_band_eV": 0.71, "below_conduction_band_eV": 0.0, "kind": "shallow donor"}]}}}, "agreement": "The functionals r²SCAN, HSE06 and DD-RSH-CAM agree that this defect can turn positive (a donor level), and that it is stable at a charge of +1 and 0. A level counts here however deep it is, and needn't dope the crystal. The one level that can be compared is (+1/0): r²SCAN, HSE06 and DD-RSH-CAM make it shallow by the same hydrogen-like model, and differ by under 1% of the gap. These results aren't independent: the hybrids start from r²SCAN's structures and spins, or from each other's, and try no other charge, and r²SCAN takes HSE06's band edges.", "formation_energy_from_the_elements_in_mid_gap": {"about": "The guest comes from its element at 0 K, and any atom that it replaces returns to its own, so no compound limits their chemical potentials. The Fermi level is in the middle of HSE06's gap, and each method has its own lowest charge there. The elements have r²SCAN's structures and magnetic orders in each method, but for weak moments and moves worth under 0.05 eV, and any change that r²SCAN found in a larger supercell is added in each. Unless it's noted otherwise, the r²SCAN and rev-vdW-DF2 values are VASP's, shifted by our DFT code's difference from it on single points in r²SCAN. The HSE06 value comes from the same code and supercells as its levels, with no dispersion forces. The rev-vdW-DF2 value comes from single points in VASP on r²SCAN's structures and spins, at each charge within 0.5 eV of the lowest in r²SCAN. HSE06's and rev-vdW-DF2's formation energies haven't been checked against measurements.", "r²SCAN": {"program": "VASP, shifted towards our DFT code", "charge": 1, "energy_eV": 1.27}, "HSE06": {"program": "our DFT code", "charge": 1, "energy_eV": 1.22, "by_charge_with_fermi_level_at_valence_band_top_eV": {"+1": 0.84}}, "rev-vdW-DF2": {"program": "VASP, shifted towards our DFT code", "charge": 1, "energy_eV": 1.39}, "agreement": {"on_the_sign": "they agree", "spread_eV": 0.17, "spread_as_percent_of_the_mean_size": 13}}, "explaining_quantities": {"about": "These are for the first supercell, and the charges that came out stable, except those whose energy is only an estimate. Each functional relaxes from the last one's structure, and stops once it's predicted to gain under 8 meV more (16 in r²SCAN, after its first step), so distances may be a few hundredths of an Å off its own minimum, or still the last one's. One k-point can split bonds that should be equal, by as much as 6% for a soft centre in a narrow gap, and so a splitting of that size doesn't show a real distortion. A guest's move off its site may be false too. Orbitals are Kohn–Sham ones at the supercell's one k-point, which misses the band edges, and count from that functional's own valence-band top with no correction for the cell's charge, so they aren't transition levels. The nearest atoms needn't all be bonded.", "host_band_edges_on_r²SCAN's_structure_with_the_mean_potentials_aligned": {"r²SCAN": {"valence_band_top_eV": 0.0, "conduction_band_bottom_eV": 0.39}, "HSE06": {"valence_band_top_eV": -0.14, "conduction_band_bottom_eV": 0.62}}, "host_static_permittivity_in_r²SCAN_principal_values": [17.6, 17.6, 17.6], "r²SCAN": {"moments_and_shares": "within VASP's atomic spheres", "nearest_atoms_of_the_replaced_atom_Å": {"Ge": [2.45, 2.45, 2.46, 2.46]}, "by_charge": {"+1": {"no_atom_moved_in_this_functional": true, "nearest_atoms_Å": {"Ge": [2.68, 2.68, 2.69, 2.69]}, "guest_off_its_site_Å": 0.06, "largest_move_of_a_host_atom_Å": 0.27, "the_cell's_moment_μB": 0, "highest_filled_orbital": {"eV": -0.26, "percent_on_the_guest": 3}, "lowest_empty_orbital": {"eV": 0.92, "percent_on_the_guest": 8}}}}, "HSE06": {"moments_and_shares": "Hirshfeld's and Voronoi's, in our DFT code", "nearest_atoms_of_the_replaced_atom_Å": {"Ge": [2.45, 2.45, 2.46, 2.46]}, "by_charge": {"+1": {"no_atom_moved_in_this_functional": true, "nearest_atoms_Å": {"Ge": [2.68, 2.68, 2.69, 2.69]}, "guest_off_its_site_Å": 0.06, "largest_move_of_a_host_atom_Å": 0.27, "the_cell's_moment_μB": 0, "highest_filled_orbital": {"eV": -0.34, "percent_on_the_guest": 2}, "lowest_empty_orbital": {"eV": 1.29, "percent_on_the_guest": 6}}}}, "DD-RSH-CAM": {"moments_and_shares": "Hirshfeld's and Voronoi's, in our DFT code", "nearest_atoms_of_the_replaced_atom_Å": {"Ge": [2.45, 2.45, 2.46, 2.46]}, "by_charge": {"+1": {"no_atom_moved_in_this_functional": true, "nearest_atoms_Å": {"Ge": [2.68, 2.68, 2.69, 2.69]}, "guest_off_its_site_Å": 0.06, "largest_move_of_a_host_atom_Å": 0.27, "the_cell's_moment_μB": 0, "highest_filled_orbital": {"eV": -0.3, "percent_on_the_guest": 2}, "lowest_empty_orbital": {"eV": 1.17, "percent_on_the_guest": 5}}}}}, "structure": {"host": {"relaxed_in": "r²SCAN", "relaxed_by": "our DFT code", "origin_choice": 2, "cell": {"a": 5.676}, "sites": [["Ge", "8a", 0.125, 0.125, 0.125]], "starting_structure": "a measured one from the Crystallography Open Database"}, "defect_in_r²SCAN": {"supercell_vectors_Å": [[8.515, -8.515, 0.0], [8.515, 0.0, 8.515], [0.0, -8.515, 8.515]], "the_16_nearest_atoms_from_the_guest_by_charge_Å": {"+1": [["Ge", -1.53, 1.51, 1.59], ["Ge", 1.51, -1.53, 1.59], ["Ge", 1.57, 1.57, -1.51], ["Ge", -1.58, -1.58, -1.5], ["Ge", 2.87, -0.02, -2.81], ["Ge", -0.02, 2.87, -2.81], ["Ge", 0.0, -2.88, -2.81], ["Ge", -2.88, 0.01, -2.81], ["Ge", 2.85, -2.86, 0.06], ["Ge", -2.87, 2.85, 0.06], ["Ge", 2.87, 2.87, 0.1], ["Ge", -2.88, -2.88, 0.1], ["Ge", 0.02, 2.85, 2.92], ["Ge", 2.85, 0.02, 2.93], ["Ge", -0.04, -2.86, 2.92], ["Ge", -2.87, -0.04, 2.92]]}}}, "notes": {"on all the methods": ["Charges from +1 to −1 were calculated, in a supercell of 54 atoms whose images lie 12.0 Å apart. There, at one mean-value k-point, away from Γ, VASP relaxed 42 defect structures with PBEsol, and then, with r²SCAN, the best at each charge that the defect held. A relaxation stops, often at its first step in the second functional, once it is predicted to gain under 4 meV more in the first or 8 meV in the second (16 after its first step), and that gain is counted. One that runs out of steps may have up to 50 meV left. The size correction (after Kumagai and Oba) uses a static permittivity of 17.6. Across a direct gap of only 0.35 eV that permittivity may be too large, and so the correction too small. Of the structures in PBEsol, 28 began from random distortions, at charges of +1, 0 and −1. Where PBEsol left other forms near the best there, the lowest few were relaxed in r²SCAN too. Last, two in PBEsol began from the best structure of a nearby charge. That stage found no clearly lower state that is counted.", "At a charge of +1, it has 4 Ge at 2.68 Å, where Ge had 4 Ge at 2.46 Å.", "Spin–orbit coupling is left out, and could move a level in the 6p shell of Bi by half an eV or more, though hardly one in its 6s shell.", "With so narrow a gap in r²SCAN the bands are far from parabolic, so the band mass is rough, and so is a shallow level's depth.", "Only the nearest neighbours are listed, so longer bonds may be left out.", "Every value leaves out spin–orbit coupling, which in r²SCAN narrows the host's gap by 0.09 eV (26%).", "The host was relaxed with its symmetry kept. On a coarser k-mesh that both codes took, VASP's gap with the supercell's PAW files differs from our DFT code's in HSE06 by −0.033 eV (−4.3%), and in DD-RSH-CAM by −0.028 eV (−4.0%).", "DD-RSH-CAM's share of exact exchange comes from the electronic permittivity in r²SCAN, and wasn't made self-consistent. Fitted to the screening in the random-phase approximation on r²SCAN's bands, its inverse range is 1.20 Å⁻¹.", "On r²SCAN's lattice Ge's conduction-band bottom lies at Γ in r²SCAN, and in HSE06 the valleys at Γ and L are level to within 0.01 eV. A shallow donor's estimate takes the mass at Γ, which is much lighter, so it is too shallow.", "The search can still miss a lower structure. In 91 settled defects of a random sample, twelve further random starting structures at each charge that they held lowered the least energy at some Fermi level by over 0.1 eV in 11, in r²SCAN's first supercell. The median of those falls was 0.4 eV (17% of the gap), and the largest 1.9 eV. Counting unstable charges too, 27 of 424 states fell by over 0.1 eV. This record's values include no such further random structures.", "To scale any error here, 0.1 eV is 13% of this crystal's gap in HSE06. The tests and other runs of ours that the methods' notes cite mostly used earlier builds of the programs."], "on r²SCAN": ["Aligned by the mean electrostatic potential, HSE06's valence-band top lies 0.14 eV below r²SCAN's, and its conduction-band bottom 0.23 eV above r²SCAN's, whose gap is 0.39 eV with the supercell's settings. Unless it is said below, a deep level stays put while those edges move, so its depth changes by that edge's shift.", "With r²SCAN, VASP also relaxed the states that are stable or nearly so in a larger supercell, of 128 atoms whose images lie 16.1 Å apart, and corrected them likewise. That changed their energies by −0.03 eV at +1 and +0.19 eV at −1. In that cell they and the perfect crystal were last relaxed with four k-points in place of one, which by itself changed their energies by up to 0.13 eV. The results include those changes, while the structures are the first cell's. Any other charge takes the change of the nearest one that was repeated. Counting from the valence-band top, the first cell alone gave (+1/0) shallow, under 0.01 eV from the conduction-band bottom by a hydrogen-like model.", "The level (+1/0) is shallow: no deeper state of its electron was found by a search that began in PBEsol, and a hydrogen-like model with a calculated band mass of 0.047 free-electron masses binds it by under 0.01 eV. No negative state was found to be stable in the gap (though the crossing (+1/−1) lies only 0.20 eV inside the conduction band).", "At a charge of −1 it or the atoms near it can rearrange, but the best such structure that was found misses being stable by 0.41 eV where it comes nearest: it has 4 Ge at 2.74 to 3.23 Å, where Ge had 4 Ge at 2.46 Å, and lies 0.7 Å off the site, and one Ge atom has moved 1.4 Å away from the defect's site.", "The chemical potentials rest on energies at 0 K in r²SCAN, by our DFT code, of the elements, the host and any competing phases, each relaxed within its symmetry and searched for lower magnetic states in small cells. Those phases were picked from lists of known and predicted crystals by earlier calculations and learned potentials' estimates, so one may have been missed. Unmeasured cells that seem to be only the host with a little of the guest weren't counted."], "on HSE06": ["Our DFT code then relaxed the perfect cell and three of the defect's structures in HSE06, on the same lattice. The perfect cell's atoms hardly moved. The valence-band top is the perfect cell's highest level, moved by HSE06's step from its k-point to the true top, and the gap of 0.8 eV is HSE06's by our DFT code.", "At each structure's end our DFT code searched for a lower electronic state, with the net spin free. The atoms were held in that search, so it can miss a state that is lower only once they have moved. For the states that count it found none more than 0.03 eV lower.", "With r²SCAN, VASP also relaxed the states that are stable or nearly so in a larger supercell, of 128 atoms whose images lie 16.1 Å apart, and corrected them likewise. That changed their energies by −0.03 eV at +1 and +0.19 eV at −1. In that cell they and the perfect crystal were last relaxed with four k-points in place of one, which by itself changed their energies by up to 0.13 eV. HSE06 wasn't run in that cell, and its energies at those charges are given the same changes. Any other charge takes the change of the nearest one that was repeated.", "As the Fermi level rises through the gap, the defect's charge goes from +1 to 0. (+1/0) is shallow: no deeper state of its electron was found, and a hydrogen-like model with a calculated band mass of 0.047 free-electron masses binds it by under 0.01 eV. No negative state was found to be stable in the gap (though the crossing (+1/−1) lies only 0.25 eV inside the conduction band).", "Counting from the valence-band top, the study from r²SCAN's energies, in the same gap, has (+1/0) shallow, under 0.01 eV from the conduction-band bottom by a hydrogen-like model.", "At a charge of −1 it can rearrange, but the best such structure that was found misses being stable by 0.50 eV where it comes nearest: it has 4 Ge at 2.72 to 3.22 Å, where Ge had 4 Ge at 2.46 Å, and lies 0.7 Å off the site, and one Ge atom has moved 1.4 Å away from the defect's site.", "The defect's own relaxation in HSE06 gained 0.00 eV at +1, 0.01 eV at 0 and 0.02 eV at −1.", "A shallow level's depth isn't the hybrid's own, since the model takes the mass and permittivity that the study in r²SCAN used."], "on DD-RSH-CAM": ["Our DFT code then relaxed the perfect cell and three of the defect's structures in DD-RSH-CAM, on the same lattice. The perfect cell's atoms hardly moved. The valence-band top is the perfect cell's highest level, moved by DD-RSH-CAM's step from its k-point to the true top, and the gap of 0.7 eV is DD-RSH-CAM's by our DFT code. DD-RSH-CAM's share of exact exchange falls from 100% at short range to 6% at long range, which is the inverse of the crystal's electronic permittivity, and is half way between at 0.4 Å.", "At each structure's end our DFT code searched for a lower electronic state, with the net spin free. The atoms were held in that search, so it can miss a state that is lower only once they have moved. For the states that count it found none more than 0.03 eV lower.", "With r²SCAN, VASP also relaxed the states that are stable or nearly so in a larger supercell, of 128 atoms whose images lie 16.1 Å apart, and corrected them likewise. That changed their energies by −0.03 eV at +1 and +0.19 eV at −1. In that cell they and the perfect crystal were last relaxed with four k-points in place of one, which by itself changed their energies by up to 0.13 eV. DD-RSH-CAM wasn't run in that cell, and its energies at those charges are given the same changes. Any other charge takes the change of the nearest one that was repeated.", "As the Fermi level rises through the gap, the defect's charge goes from +1 to 0. (+1/0) is shallow: no deeper state of its electron was found, and a hydrogen-like model with a calculated band mass of 0.047 free-electron masses binds it by under 0.01 eV. No negative state was found to be stable in the gap (though the crossing (+1/−1) lies only 0.17 eV inside the conduction band).", "Counting from the valence-band top, the study from r²SCAN's energies, in HSE06's gap of 0.8 eV, has (+1/0) shallow, under 0.01 eV from the conduction-band bottom by a hydrogen-like model.", "At a charge of −1 it can rearrange, but the best such structure that was found misses being stable by 0.34 eV where it comes nearest: it has 4 Ge at 2.73 to 3.20 Å, where Ge had 4 Ge at 2.46 Å, and lies 0.7 Å off the site, and one Ge atom has moved 1.4 Å away from the defect's site.", "The defect's own relaxation in DD-RSH-CAM gained 0.00 eV at +1, 0.01 eV at 0 and 0.02 eV at −1.", "A shallow level's depth isn't the hybrid's own, since the model takes the mass and permittivity that the study in r²SCAN used."]}, "run_times": ["HSE06 single point, with a search for lower states, in our DFT code (54 atoms): 136 s on 8 vCPUs (AMD EPYC).", "HSE06 relaxation, with a search for lower states, in our DFT code, 4 runs (54 atoms): 59 to 573 s each on 8 vCPUs (AMD EPYC, Intel Xeon).", "HSE06 band edges of the host in our DFT code (2 atoms): 6 s on 16 vCPUs (AMD EPYC).", "DD-RSH-CAM single point, with a search for lower states, in our DFT code (54 atoms): 165 s on 8 vCPUs (AMD EPYC).", "DD-RSH-CAM relaxation, with a search for lower states, in our DFT code, 4 runs (54 atoms): 87 to 661 s each on 8 vCPUs (AMD EPYC).", "DD-RSH-CAM band edges of the host in our DFT code (2 atoms): 5 s on 16 vCPUs (AMD EPYC).", "HSE06 single point of a reference in our DFT code, 2 runs (2 atoms): 16 s each on 8 vCPUs (AMD EPYC).", "r²SCAN single point, with a search for lower states, in our DFT code, 2 runs (54 atoms): 27 to 62 s each on 8 vCPUs (AMD EPYC).", "r²SCAN single point of a reference in our DFT code, 2 runs (2 atoms): 4 to 6 s each on 8 vCPUs (AMD EPYC)."]}